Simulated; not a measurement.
{"formula": "Zr3Fe20B6", "space_group": "Fm-3m", "property": "electric field gradients and quadrupole couplings", "method": {"name": "r²SCAN", "program": "dft", "known_error": "In our tests on 74 crystals, none a known magnet or with a U, 83 quadrupole couplings lay typically 10% from the measured ones, but small ones can be far off, and in four salts with nearly degenerate d orbitals Fe's Mössbauer splittings were mostly 1.6 to 3 times too large."}, "notes": ["The gradients are for atoms at rest. Vzz is the tensor's principal value of largest size. A coupling is the size of eQVzz/h, for the isotope's tabulated quadrupole moment Q (Stone, IAEA, INDC(NDS)-0833, 2021). A site's number counts its element's sites in the structure's order.", "The gradients are those of the magnetic state, whose order, uneven filling of the orbitals or slight distortion can give a site a gradient or an asymmetry that the structure's symmetry forbids. Where it makes a site's atoms differ, the largest is given. An NQR line leaves out the hyperfine field of that order, which would split it.", "The remaining notes are on the crystal's structure and ground state.", "r²SCAN puts the magnetic metals Cr, Fe and Co too low in energy beside many of their compounds, so one that has been made can seem unstable, most of all where that element is among its competing phases.", "r²SCAN can give a metal moments that are too large, or that the real one lacks, and can choose the wrong order."], "caution": "Some of these results are doubtful; see the notes after them.", "values": {"sites": {"Zr1": {"Vzz_1e21_V_per_m2": 0.0}, "Zr2": {"Vzz_1e21_V_per_m2": 0.0}, "Fe1": {"Vzz_1e21_V_per_m2": 3.88, "asymmetry": 0.0}, "Fe2": {"Vzz_1e21_V_per_m2": 2.63, "asymmetry": 0.65}, "B": {"Vzz_1e21_V_per_m2": 0.28, "asymmetry": 0.0, "Vzz_axis": "along ⟨100⟩", "isotope": "11B", "quadrupole_coupling_size_MHz": 0.272, "highest_NQR_line_MHz": 0.136}}}, "structure": {"cell": {"a": 10.902}, "sites": [["Zr", "4a", 0, 0, 0], ["Zr", "8c", 0.25, 0.25, 0.25], ["Fe", "32f", 0.3878, 0.3878, 0.3878], ["Fe", "48h", 0, 0.1758, 0.1758], ["B", "24e", 0.2669, 0, 0]], "relaxed_in": "r²SCAN", "starting_structure": "a calculated one from the Alexandria database"}, "ground_state": {"method": "r²SCAN", "program": "dft", "energy_above_hull_meV_per_atom": 137, "magnetic_order": "ferrimagnetic"}, "notes_on_the_results": {"notes": ["Among the atoms of B, Vzz lies along 3 different directions.", "By Löwdin's projections, B's p orbital along the axis of Vzz holds 1.01 electrons, and the two across it 1.04 each on average. These counts move charge from anions to cations, so they compare only between sites with like neighbours, and to about 0.03 electron. In our tests an imbalance of under 0.2 electron followed the gradient poorly.", "At Fe1 and Fe2, a coarser mesh of k-points may change the gradient by up to a quarter, or by 0.04 × 10²¹ V/m² where it is small."]}, "run_times": {"this_property": ["r²SCAN single point with electric field gradients, 2 runs (29 atoms, spin-polarised): 44 s (6×6×6 k-mesh) and 93 s (7×7×7 k-mesh) on 16 vCPUs (Intel Xeon).", "r²SCAN single point (29 atoms, 7×7×7 k-mesh, spin-polarised): 89 s on 16 vCPUs (Intel Xeon).", "Together these used 60 vCPU-minutes."]}}